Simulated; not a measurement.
{"formula": "CaMn2O4", "space_group": "Cmcm", "property": "refractive index and optical absorption", "method": {"name": "r²SCAN+U by independent particles, moved to HSE06's gap, without excitons, local fields, phonons or spin–orbit coupling", "program": "dft", "known_error": "We have no test on magnets, and in our tests on 54 other crystals with direct gaps over 1.2 eV, it missed the refractive index measured below the gap by 3% on average."}, "notes": ["HSE06 can hold up moments and open a false gap in a compound that is really a metal, as many with one d electron or a mixed valence are.", "The onsets share the error of HSE06's gap. In our tests on 44 magnetic insulators of 3d metals, HSE06 missed the measured gap, mostly an edge of absorption, by 0.7 eV on average, and was usually too wide.", "The remaining notes are on the crystal's structure and ground state.", "In our tests on oxides, the gap in r²SCAN with a U missed measured ones by 0.5 eV on average, and was about as often too wide as too narrow.", "r²SCAN+U can choose the wrong magnetic order, or give one to a crystal that really has none."], "caution": "Some of these results are doubtful; see the notes after them.", "values": {"refractive_index_at_long_wavelengths": 2.4, "electronic_permittivity": 5.78, "refractive_index_at_589_nm": 2.01, "refractive_index_at_589_nm_by_polarisation": {"along a": 1.09, "along b": 2.49, "along c": 2.44}, "birefringence_at_long_wavelengths": 0.323, "birefringence_at_589_nm": 1.401, "abbe_number": null, "onset_of_direct_absorption_at_1_per_μm_eV": 1.63, "onset_above_band_gap_eV": 0.0, "onset_of_direct_absorption_at_10_per_μm_eV": 1.84, "direct_absorption_at_589_nm_per_μm": 6.8, "efficiency_of_an_ideal_solar_cell_0.5_μm_thick_by_direct_absorption_percent": 29.7}, "measured": ["Measured on CaMn2O4 (marokite, Pbcm): refractive index 2.42 (single crystal, at 589 nm, middle principal value, approximate value).", "Measured on CaMn2O4 (marokite, Pbcm): refractive index 2.42 (at 589 nm, middle principal value, approximate).", "Measured on CaMn2O4 (marokite, Pbcm): refractive index 2.07 (at 589 nm, least principal value).", "Measured on CaMn2O4 (marokite, Pbcm): refractive index 2.42 (single crystal, at 589 nm, greatest principal value, approximate value).", "Measured on CaMn2O4 (marokite, Pbcm): refractive index 2.1 (single crystal, at 589 nm, least principal value, approximate value)."], "structure": {"cell": {"a": 3.11, "b": 9.983, "c": 9.628}, "sites": [["Ca", "4c", 0, 0.1007, 0.25], ["Mn", "8f", 0, 0.3618, 0.0677], ["O", "4a", 0, 0, 0], ["O", "4c", 0, 0.4319, 0.25], ["O", "8f", 0, 0.2768, 0.6067]], "relaxed_in": "r²SCAN+U (U = 1.7 eV on Mn)", "starting_structure": "a calculated one from the Materials Project"}, "ground_state": {"method": "r²SCAN+U", "program": "dft", "energy_above_hull_meV_per_atom": 47, "magnetic_order": "antiferromagnetic"}, "notes_on_the_results": {"notes": ["Every transition is moved up by 1.32 eV, which makes the least direct gap 1.63 eV, as in HSE06. That is also its band gap.", "The transition across r²SCAN+U's least direct gap is weak: its Kane energy 2|p|²/m is 0.26 eV, as a mean over polarisations (0.77 along a, 0.00 along b and 0.00 along c). That is summed over the 2 transitions within about 0.03 eV of the lowest. The first transition at that point whose mean Kane energy is 1 eV or more lies 2.38 eV higher.", "Some polarisation reaches 1 per μm at 1.63 eV, and at 2.32 eV all of them do, a spread of 0.69 eV. By axis, it is first reached at 1.63 eV along a, 2.21 eV along b and 2.32 eV along c.", "Up to 9 eV, the mean ε₂, smoothed by 0.1 eV, has 6 peaks, of which the lowest in energy and the most prominent are 4.4 at 1.9 eV, 2.3 at 2.4 eV, 3.3 at 3.9 eV and 5.6 at 6.9 eV.", "Light of 589 nm lies above the direct gap, so the index there is the real part of a complex one, which we haven't tested and which can change fast with the wavelength. The mean index doesn't rise from 656 nm to 486, where it is 3.01 and 2.02, so it has no Abbe number.", "The mean indices, the absorption, its onsets and the efficiency are from n and k averaged over the three principal polarisations, whose permittivities are the eigenvalues of the complex tensor. The electronic permittivity is the mean of those eigenvalues in the static limit, and so needn't be the mean index squared. At 589 nm the three polarisations have indices of 1.09, 2.44 and 2.49, and coefficients 4πk/λ of 20, 0.38 and 0.40 per μm. Where the polarisations differ much, a real film or powder can be far from their mean, depending on its grains' size and orientation.", "Sunlight (AM1.5G) offers 24.6 mA/cm² above the band gap of 1.63 eV, of which a film 500 nm thick on a mirror, with no reflection at its front, absorbs 24.2. With only the radiative loss of a perfect absorber with that gap, a film's efficiency would be 29.7%. That is as uncertain as the absorption near the edge.", "The shift exceeds the gap that it corrects, so the strength of the absorption near the edge is uncertain. Where that absorption is strong, the index is uncertain too, even at long wavelengths. In a magnet one shift for all transitions is crude, and those within an ion's own shell, which colour many such crystals, are missing.", "The remaining notes are on the crystal's structure and ground state.", "The crystal lies 47 meV per atom above another structure of this formula, a measured one (COD 9012372) in space group Pbcm."]}, "run_times": {"this_property": ["HSE06 single point (28 atoms, 32 k-points, spin-polarised): 33 s on 16 vCPUs (AMD EPYC).", "r²SCAN+U single point with independent-particle optics (28 atoms, 144 k-points, 259 bands, k·p interpolation between the k-points, spin-polarised): 2.1 min on 16 vCPUs (AMD EPYC).", "r²SCAN+U single point with independent-particle optics (28 atoms, 144 k-points, 1 k-point for the optics, 92 empty bands, spin-polarised): 65 s on 16 vCPUs (AMD EPYC).", "Together these used 59 vCPU-minutes."]}}